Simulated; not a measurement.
{"series": "HCl splitting across Si–N in amorphous films", "what_changes": "the film", "about": "These values are gathered from the members' own records, and the series may have further members that aren't given here. A pair of members is compared in the methods that have both. The methods disagree on it if two put it in opposite orders, each by more than any stated margin, and it's otherwise too close to tell if one is within that margin. Signs are counted likewise. A percentage is null where the mean size is within the margin. Agreement between methods doesn't show that they're right.", "quantities": [{"quantity": "the lowest top over the free gas, in eV", "methods_and_checks": ["Plane-wave PAW DFT in VASP 6.6.1, at Γ, in periodic amorphous cells with no surface, which a learned potential quenched or annealed and DFT relaxed. The learned potential PET-MAD searched the bonds, and r²SCAN+rVV10 repeated a few. The other methods are single points at its structures. A molecule H–Y splits across a bond M–X, to give M–Y and X–H. It reacts, with no second one to help it, and energies have no zero-point term. A top is a path's highest saddle, and its barrier counts from the lowest minimum found before it, inside the film. A lowest value is among the few bonds that DFT repeated, and a typical one is a mean over about three near the potential's median. Energies over the free gas include the strain of making room in a cell of fixed volume, which a surface would spare, and which can outweigh the bonds' own energies in a dense film or for a large molecule. At a metal, Y usually ends among several cations, of which M is only one and needn't be the nearest, so a film's different bonds can give much the same products. In a silicate X may have no second Si, so that the reaction there cuts no bridge between two Si. These reactions missed our thin check against measurements: the lowest energies of reaction were about 1.1 eV (530%) too low, the measured ones lay between our lowest and typical ones, and one of three orders was wrong. In small molecules all four functionals put such tops about 0.2 eV (15%) under CCSD(T)'s, so their agreement doesn't bound the error. A typical value is also unsure by about 0.2 eV (11 to 27%), from the choice of bonds. In films with a metal, a harder search moved values by up to 0.4 eV (about half their size), and a large molecule's typical ones by far more."], "members": [{"member": "amorphous Hf₂Si₂O₅N₂", "note": "Of the 5 bonds studied, the molecule splits at another bond first at 1 and falls apart with no barrier once it's put there at 1. The lowest start with no barrier lies about 1.7 eV over the free gas, in r²SCAN+rVV10. M and X stay bonded.", "r²SCAN+rVV10": 0.76, "r²SCAN": 1.13, "rev-vdW-DF2": 0.9, "PBE0-D3(BJ)": 0.77}, {"member": "amorphous SiOCN with 11% H", "note": "M and X stay bonded.", "r²SCAN+rVV10": -0.48, "r²SCAN": -0.22, "rev-vdW-DF2": -0.46, "PBE0-D3(BJ)": -0.49}, {"member": "amorphous Si₂N₂O", "note": "Of the 6 bonds studied, the molecule splits at another bond first at 2. By the potential, the molecule splits at another bond first at 4 of 24 random bonds, so it may have easier ways to react. M and X stay bonded.", "r²SCAN+rVV10": 0.37, "r²SCAN": 0.75, "rev-vdW-DF2": 0.43, "PBE0-D3(BJ)": 0.34}, {"member": "amorphous Si₃N₄", "note": "Of the 7 bonds studied, the molecule splits at another bond first at 5 and falls apart with no barrier once it's put there at 2. The lowest start with no barrier lies about 1.3 eV over the free gas, in r²SCAN+rVV10."}, {"member": "amorphous Si₄O₅N₂", "note": "M and X stay bonded.", "r²SCAN+rVV10": -0.41, "r²SCAN": -0.1, "rev-vdW-DF2": -0.34, "PBE0-D3(BJ)": -0.37}, {"member": "hydrogenated amorphous silicon carbonitride (SiCN:H) with 21% H", "note": "Of the 4 bonds studied, the molecule splits at another bond first at 1. M and X stay bonded.", "r²SCAN+rVV10": -0.42, "r²SCAN": -0.11, "rev-vdW-DF2": -0.39, "PBE0-D3(BJ)": -0.42}, {"member": "hydrogenated amorphous silicon carbonitride (SiCN:H) with 39% H", "note": "Of the 5 bonds studied, the molecule falls apart with no barrier once it's put there at 1. The lowest start with no barrier lies about 0.5 eV under the free gas, in r²SCAN+rVV10."}, {"member": "silicon-rich hydrogenated amorphous silicon nitride (SiN:H) with 13% H", "note": "M and X stay bonded.", "r²SCAN+rVV10": -0.28, "r²SCAN": 0.05, "rev-vdW-DF2": -0.25, "PBE0-D3(BJ)": -0.3}], "agreement": {"margin": 0.1, "all methods": {"on_each_member's_sign": {"agree": 4, "disagree": 0, "too_close_to_tell": 2}, "on_each_pair's_order": {"agree": 11, "disagree": 0, "too_close_to_tell": 4}}, "r²SCAN against r²SCAN+rVV10": {"on_each_member's_sign": {"agree": 4, "disagree": 0, "too_close_to_tell": 2}, "on_each_pair's_order": {"agree": 12, "disagree": 0, "too_close_to_tell": 3}, "mean_difference": 0.327, "mean_absolute_difference_as_percent_of_the_mean_size": 72.1, "mean_absolute_difference_in_changes_between_members_as_percent_of_their_mean_size": 9.2}, "rev-vdW-DF2 against r²SCAN+rVV10": {"on_each_member's_sign": {"agree": 6, "disagree": 0}, "on_each_pair's_order": {"agree": 11, "disagree": 0, "too_close_to_tell": 4}, "mean_difference": 0.0583, "mean_absolute_difference_as_percent_of_the_mean_size": 12.9, "mean_absolute_difference_in_changes_between_members_as_percent_of_their_mean_size": 8.6}, "PBE0-D3(BJ) against r²SCAN+rVV10": {"on_each_member's_sign": {"agree": 6, "disagree": 0}, "on_each_pair's_order": {"agree": 11, "disagree": 0, "too_close_to_tell": 4}, "mean_difference": -0.00167, "mean_absolute_difference_as_percent_of_the_mean_size": 4.0, "mean_absolute_difference_in_changes_between_members_as_percent_of_their_mean_size": 5.2}}}, {"quantity": "the barrier at the bond with the lowest top, in eV", "methods_and_checks": ["Plane-wave PAW DFT in VASP 6.6.1, at Γ, in periodic amorphous cells with no surface, which a learned potential quenched or annealed and DFT relaxed. The learned potential PET-MAD searched the bonds, and r²SCAN+rVV10 repeated a few. The other methods are single points at its structures. A molecule H–Y splits across a bond M–X, to give M–Y and X–H. It reacts, with no second one to help it, and energies have no zero-point term. A top is a path's highest saddle, and its barrier counts from the lowest minimum found before it, inside the film. A lowest value is among the few bonds that DFT repeated, and a typical one is a mean over about three near the potential's median. Energies over the free gas include the strain of making room in a cell of fixed volume, which a surface would spare, and which can outweigh the bonds' own energies in a dense film or for a large molecule. At a metal, Y usually ends among several cations, of which M is only one and needn't be the nearest, so a film's different bonds can give much the same products. In a silicate X may have no second Si, so that the reaction there cuts no bridge between two Si. These reactions missed our thin check against measurements: the lowest energies of reaction were about 1.1 eV (530%) too low, the measured ones lay between our lowest and typical ones, and one of three orders was wrong. In small molecules all four functionals put such tops about 0.2 eV (15%) under CCSD(T)'s, so their agreement doesn't bound the error. A typical value is also unsure by about 0.2 eV (11 to 27%), from the choice of bonds. In films with a metal, a harder search moved values by up to 0.4 eV (about half their size), and a large molecule's typical ones by far more."], "members": [{"member": "amorphous Hf₂Si₂O₅N₂", "note": "Of the 5 bonds studied, the molecule splits at another bond first at 1 and falls apart with no barrier once it's put there at 1. M and X stay bonded.", "r²SCAN+rVV10": 0.63, "r²SCAN": 0.63, "rev-vdW-DF2": 0.62, "PBE0-D3(BJ)": 0.63}, {"member": "amorphous SiOCN with 11% H", "note": "M and X stay bonded.", "r²SCAN+rVV10": 0.07, "r²SCAN": 0.07, "rev-vdW-DF2": 0.09, "PBE0-D3(BJ)": 0.08}, {"member": "amorphous Si₂N₂O", "note": "Of the 6 bonds studied, the molecule splits at another bond first at 2. By the potential, the molecule splits at another bond first at 4 of 24 random bonds, so it may have easier ways to react. M and X stay bonded.", "r²SCAN+rVV10": 0.25, "r²SCAN": 0.25, "rev-vdW-DF2": 0.22, "PBE0-D3(BJ)": 0.29}, {"member": "amorphous Si₃N₄", "note": "Of the 7 bonds studied, the molecule splits at another bond first at 5 and falls apart with no barrier once it's put there at 2."}, {"member": "amorphous Si₄O₅N₂", "note": "M and X stay bonded.", "r²SCAN+rVV10": 0.04, "r²SCAN": 0.05, "rev-vdW-DF2": 0.07, "PBE0-D3(BJ)": 0.06}, {"member": "hydrogenated amorphous silicon carbonitride (SiCN:H) with 21% H", "note": "Of the 4 bonds studied, the molecule splits at another bond first at 1. M and X stay bonded.", "r²SCAN+rVV10": 0.17, "r²SCAN": 0.19, "rev-vdW-DF2": 0.2, "PBE0-D3(BJ)": 0.18}, {"member": "hydrogenated amorphous silicon carbonitride (SiCN:H) with 39% H", "note": "Of the 5 bonds studied, the molecule falls apart with no barrier once it's put there at 1."}, {"member": "silicon-rich hydrogenated amorphous silicon nitride (SiN:H) with 13% H", "note": "M and X stay bonded.", "r²SCAN+rVV10": 0.15, "r²SCAN": 0.14, "rev-vdW-DF2": 0.14, "PBE0-D3(BJ)": 0.18}], "agreement": {"margin": 0.1, "all methods": {"on_each_member's_sign": {"agree": 4, "disagree": 0, "too_close_to_tell": 2}, "on_each_pair's_order": {"agree": 8, "disagree": 0, "too_close_to_tell": 7}}, "r²SCAN against r²SCAN+rVV10": {"on_each_member's_sign": {"agree": 4, "disagree": 0, "too_close_to_tell": 2}, "on_each_pair's_order": {"agree": 8, "disagree": 0, "too_close_to_tell": 7}, "mean_difference": 0.00333, "mean_absolute_difference_as_percent_of_the_mean_size": 3.1, "mean_absolute_difference_in_changes_between_members_as_percent_of_their_mean_size": 5.1}, "rev-vdW-DF2 against r²SCAN+rVV10": {"on_each_member's_sign": {"agree": 4, "disagree": 0, "too_close_to_tell": 2}, "on_each_pair's_order": {"agree": 8, "disagree": 0, "too_close_to_tell": 7}, "mean_difference": 0.005, "mean_absolute_difference_as_percent_of_the_mean_size": 9.9, "mean_absolute_difference_in_changes_between_members_as_percent_of_their_mean_size": 12.8}, "PBE0-D3(BJ) against r²SCAN+rVV10": {"on_each_member's_sign": {"agree": 4, "disagree": 0, "too_close_to_tell": 2}, "on_each_pair's_order": {"agree": 9, "disagree": 0, "too_close_to_tell": 6}, "mean_difference": 0.0183, "mean_absolute_difference_as_percent_of_the_mean_size": 8.4, "mean_absolute_difference_in_changes_between_members_as_percent_of_their_mean_size": 7.7}}}, {"quantity": "the lowest energy of reaction, in eV"}, {"quantity": "a typical top over the free gas, in eV", "methods_and_checks": ["Plane-wave PAW DFT in VASP 6.6.1, at Γ, in periodic amorphous cells with no surface, which a learned potential quenched or annealed and DFT relaxed. The learned potential PET-MAD searched the bonds, and r²SCAN+rVV10 repeated a few. The other methods are single points at its structures. A molecule H–Y splits across a bond M–X, to give M–Y and X–H. It reacts, with no second one to help it, and energies have no zero-point term. A top is a path's highest saddle, and its barrier counts from the lowest minimum found before it, inside the film. A lowest value is among the few bonds that DFT repeated, and a typical one is a mean over about three near the potential's median. Energies over the free gas include the strain of making room in a cell of fixed volume, which a surface would spare, and which can outweigh the bonds' own energies in a dense film or for a large molecule. At a metal, Y usually ends among several cations, of which M is only one and needn't be the nearest, so a film's different bonds can give much the same products. In a silicate X may have no second Si, so that the reaction there cuts no bridge between two Si. These reactions missed our thin check against measurements: the lowest energies of reaction were about 1.1 eV (530%) too low, the measured ones lay between our lowest and typical ones, and one of three orders was wrong. In small molecules all four functionals put such tops about 0.2 eV (15%) under CCSD(T)'s, so their agreement doesn't bound the error. A typical value is also unsure by about 0.2 eV (11 to 27%), from the choice of bonds. In films with a metal, a harder search moved values by up to 0.4 eV (about half their size), and a large molecule's typical ones by far more."], "members": [{"member": "amorphous Hf₂Si₂O₅N₂", "note": "Of the 3 typical bonds studied, the molecule splits at another bond first at 1 and falls apart with no barrier once it's put there at 1."}, {"member": "amorphous SiOCN with 11% H", "note": "It's over 3 bonds. The potential found a path of this reaction's own at only 11 of 24 random bonds. M and X stay bonded at 2 of them.", "r²SCAN+rVV10": 1.41, "r²SCAN": 1.74, "rev-vdW-DF2": 1.44, "PBE0-D3(BJ)": 1.46}, {"member": "amorphous Si₂N₂O", "note": "Of the 3 typical bonds studied, the molecule splits at another bond first at 2."}, {"member": "amorphous Si₃N₄", "note": "Of the 3 typical bonds studied, the molecule splits at another bond first at 3."}, {"member": "amorphous Si₄O₅N₂", "note": "It's over 3 bonds. The potential found a path of this reaction's own at only 13 of 24 random bonds. M and X stay bonded at 3 of them. A doubt at one of them: The path's own end is only 0.18 eV under its top, so the way on to the products' lowest form may pass higher.", "r²SCAN+rVV10": 1.27, "r²SCAN": 1.6, "rev-vdW-DF2": 1.32, "PBE0-D3(BJ)": 1.29}, {"member": "hydrogenated amorphous silicon carbonitride (SiCN:H) with 21% H", "note": "It's over 2 bonds. The potential found a path of this reaction's own at only 4 of 24 random bonds. Of the 3 typical bonds studied, the molecule splits at another bond first at 1. M and X stay bonded at 2 of them.", "r²SCAN+rVV10": 0.78, "r²SCAN": 1.1, "rev-vdW-DF2": 0.76, "PBE0-D3(BJ)": 0.73}, {"member": "hydrogenated amorphous silicon carbonitride (SiCN:H) with 39% H", "note": "It's over 3 bonds. The potential found a path of this reaction's own at only 5 of 24 random bonds. A doubt at one of them: The path's stretches weren't all joined by saddles' own descents, so it may have a further hump.", "r²SCAN+rVV10": 0.62, "r²SCAN": 0.88, "rev-vdW-DF2": 0.57, "PBE0-D3(BJ)": 0.63}, {"member": "silicon-rich hydrogenated amorphous silicon nitride (SiN:H) with 13% H", "note": "It's over 3 bonds. The potential found a path of this reaction's own at only 6 of 24 random bonds. M and X stay bonded at 2 of them. A doubt at one of them: The path's own end is only 0.08 eV under its top, so the way on to the products' lowest form may pass higher.", "r²SCAN+rVV10": 1.79, "r²SCAN": 2.14, "rev-vdW-DF2": 1.73, "PBE0-D3(BJ)": 1.66}], "agreement": {"margin": 0.1, "all methods": {"on_each_member's_sign": {"agree": 5, "disagree": 0}, "on_each_pair's_order": {"agree": 9, "disagree": 0, "too_close_to_tell": 1}}, "r²SCAN against r²SCAN+rVV10": {"on_each_member's_sign": {"agree": 5, "disagree": 0}, "on_each_pair's_order": {"agree": 10, "disagree": 0}, "mean_difference": 0.318, "mean_absolute_difference_as_percent_of_the_mean_size": 27.1, "mean_absolute_difference_in_changes_between_members_as_percent_of_their_mean_size": 6.4}, "rev-vdW-DF2 against r²SCAN+rVV10": {"on_each_member's_sign": {"agree": 5, "disagree": 0}, "on_each_pair's_order": {"agree": 10, "disagree": 0}, "mean_difference": -0.01, "mean_absolute_difference_as_percent_of_the_mean_size": 3.6, "mean_absolute_difference_in_changes_between_members_as_percent_of_their_mean_size": 10.1}, "PBE0-D3(BJ) against r²SCAN+rVV10": {"on_each_member's_sign": {"agree": 5, "disagree": 0}, "on_each_pair's_order": {"agree": 9, "disagree": 0, "too_close_to_tell": 1}, "mean_difference": -0.02, "mean_absolute_difference_as_percent_of_the_mean_size": 4.4, "mean_absolute_difference_in_changes_between_members_as_percent_of_their_mean_size": 14.5}}}, {"quantity": "a typical barrier, in eV", "methods_and_checks": ["Plane-wave PAW DFT in VASP 6.6.1, at Γ, in periodic amorphous cells with no surface, which a learned potential quenched or annealed and DFT relaxed. The learned potential PET-MAD searched the bonds, and r²SCAN+rVV10 repeated a few. The other methods are single points at its structures. A molecule H–Y splits across a bond M–X, to give M–Y and X–H. It reacts, with no second one to help it, and energies have no zero-point term. A top is a path's highest saddle, and its barrier counts from the lowest minimum found before it, inside the film. A lowest value is among the few bonds that DFT repeated, and a typical one is a mean over about three near the potential's median. Energies over the free gas include the strain of making room in a cell of fixed volume, which a surface would spare, and which can outweigh the bonds' own energies in a dense film or for a large molecule. At a metal, Y usually ends among several cations, of which M is only one and needn't be the nearest, so a film's different bonds can give much the same products. In a silicate X may have no second Si, so that the reaction there cuts no bridge between two Si. These reactions missed our thin check against measurements: the lowest energies of reaction were about 1.1 eV (530%) too low, the measured ones lay between our lowest and typical ones, and one of three orders was wrong. In small molecules all four functionals put such tops about 0.2 eV (15%) under CCSD(T)'s, so their agreement doesn't bound the error. A typical value is also unsure by about 0.2 eV (11 to 27%), from the choice of bonds. In films with a metal, a harder search moved values by up to 0.4 eV (about half their size), and a large molecule's typical ones by far more."], "members": [{"member": "amorphous Hf₂Si₂O₅N₂", "note": "Of the 3 typical bonds studied, the molecule splits at another bond first at 1 and falls apart with no barrier once it's put there at 1."}, {"member": "amorphous SiOCN with 11% H", "note": "It's over 3 bonds. The potential found a path of this reaction's own at only 11 of 24 random bonds. M and X stay bonded at 2 of them.", "r²SCAN+rVV10": 1.44, "r²SCAN": 1.46, "rev-vdW-DF2": 1.4, "PBE0-D3(BJ)": 1.47}, {"member": "amorphous Si₂N₂O", "note": "Of the 3 typical bonds studied, the molecule splits at another bond first at 2."}, {"member": "amorphous Si₃N₄", "note": "Of the 3 typical bonds studied, the molecule splits at another bond first at 3."}, {"member": "amorphous Si₄O₅N₂", "note": "It's over 3 bonds. The potential found a path of this reaction's own at only 13 of 24 random bonds. M and X stay bonded at 3 of them. A doubt at one of them: The path's own end is only 0.18 eV under its top, so the way on to the products' lowest form may pass higher.", "r²SCAN+rVV10": 1.33, "r²SCAN": 1.36, "rev-vdW-DF2": 1.31, "PBE0-D3(BJ)": 1.35}, {"member": "hydrogenated amorphous silicon carbonitride (SiCN:H) with 21% H", "note": "It's over 2 bonds. The potential found a path of this reaction's own at only 4 of 24 random bonds. Of the 3 typical bonds studied, the molecule splits at another bond first at 1. M and X stay bonded at 2 of them.", "r²SCAN+rVV10": 0.58, "r²SCAN": 0.6, "rev-vdW-DF2": 0.51, "PBE0-D3(BJ)": 0.63}, {"member": "hydrogenated amorphous silicon carbonitride (SiCN:H) with 39% H", "note": "It's over 3 bonds. The potential found a path of this reaction's own at only 5 of 24 random bonds. At 1 of them it counts from a minimum at which the reaction has already begun. A doubt at one of them: The path's stretches weren't all joined by saddles' own descents, so it may have a further hump.", "r²SCAN+rVV10": 1.04, "r²SCAN": 1.07, "rev-vdW-DF2": 0.98, "PBE0-D3(BJ)": 1.05}, {"member": "silicon-rich hydrogenated amorphous silicon nitride (SiN:H) with 13% H", "note": "It's over 3 bonds. The potential found a path of this reaction's own at only 6 of 24 random bonds. M and X stay bonded at 2 of them. A doubt at one of them: The path's own end is only 0.08 eV under its top, so the way on to the products' lowest form may pass higher.", "r²SCAN+rVV10": 1.58, "r²SCAN": 1.58, "rev-vdW-DF2": 1.51, "PBE0-D3(BJ)": 1.57}], "agreement": {"margin": 0.1, "all methods": {"on_each_member's_sign": {"agree": 5, "disagree": 0}, "on_each_pair's_order": {"agree": 8, "disagree": 0, "too_close_to_tell": 2}}, "r²SCAN against r²SCAN+rVV10": {"on_each_member's_sign": {"agree": 5, "disagree": 0}, "on_each_pair's_order": {"agree": 9, "disagree": 0, "too_close_to_tell": 1}, "mean_difference": 0.02, "mean_absolute_difference_as_percent_of_the_mean_size": 1.7, "mean_absolute_difference_in_changes_between_members_as_percent_of_their_mean_size": 2.9}, "rev-vdW-DF2 against r²SCAN+rVV10": {"on_each_member's_sign": {"agree": 5, "disagree": 0}, "on_each_pair's_order": {"agree": 9, "disagree": 0, "too_close_to_tell": 1}, "mean_difference": -0.052, "mean_absolute_difference_as_percent_of_the_mean_size": 4.4, "mean_absolute_difference_in_changes_between_members_as_percent_of_their_mean_size": 5.4}, "PBE0-D3(BJ) against r²SCAN+rVV10": {"on_each_member's_sign": {"agree": 5, "disagree": 0}, "on_each_pair's_order": {"agree": 9, "disagree": 0, "too_close_to_tell": 1}, "mean_difference": 0.02, "mean_absolute_difference_as_percent_of_the_mean_size": 2.0, "mean_absolute_difference_in_changes_between_members_as_percent_of_their_mean_size": 5.8}}}, {"quantity": "a typical energy of reaction, in eV", "methods_and_checks": ["Plane-wave PAW DFT in VASP 6.6.1, at Γ, in periodic amorphous cells with no surface, which a learned potential quenched or annealed and DFT relaxed. The learned potential PET-MAD searched the bonds, and r²SCAN+rVV10 repeated a few. The other methods are single points at its structures. A molecule H–Y splits across a bond M–X, to give M–Y and X–H. It reacts, with no second one to help it, and energies have no zero-point term. A top is a path's highest saddle, and its barrier counts from the lowest minimum found before it, inside the film. A lowest value is among the few bonds that DFT repeated, and a typical one is a mean over about three near the potential's median. Energies over the free gas include the strain of making room in a cell of fixed volume, which a surface would spare, and which can outweigh the bonds' own energies in a dense film or for a large molecule. At a metal, Y usually ends among several cations, of which M is only one and needn't be the nearest, so a film's different bonds can give much the same products. In a silicate X may have no second Si, so that the reaction there cuts no bridge between two Si. These reactions missed our thin check against measurements: the lowest energies of reaction were about 1.1 eV (530%) too low, the measured ones lay between our lowest and typical ones, and one of three orders was wrong. In small molecules all four functionals put such tops about 0.2 eV (15%) under CCSD(T)'s, so their agreement doesn't bound the error. A typical value is also unsure by about 0.2 eV (11 to 27%), from the choice of bonds. In films with a metal, a harder search moved values by up to 0.4 eV (about half their size), and a large molecule's typical ones by far more."], "members": [{"member": "amorphous Hf₂Si₂O₅N₂", "note": "It's over 3 bonds. The potential found a path of this reaction's own at only 5 of 24 random bonds. M and X stay bonded at 1 of them.", "r²SCAN+rVV10": 0.75, "r²SCAN": 1.13, "rev-vdW-DF2": 0.87, "PBE0-D3(BJ)": 0.69}, {"member": "amorphous SiOCN with 11% H", "note": "It's over 3 bonds. The potential found a path of this reaction's own at only 11 of 24 random bonds. M and X stay bonded at 2 of them.", "r²SCAN+rVV10": 0.93, "r²SCAN": 1.24, "rev-vdW-DF2": 0.96, "PBE0-D3(BJ)": 0.91}, {"member": "amorphous Si₂N₂O", "note": "It's over 3 bonds. The potential found a path of this reaction's own at only 2 of 24 random bonds. M and X stay bonded at 2 of them.", "r²SCAN+rVV10": 1.18, "r²SCAN": 1.55, "rev-vdW-DF2": 1.14, "PBE0-D3(BJ)": 1.02}, {"member": "amorphous Si₃N₄", "note": "It's over 3 bonds. The potential found a path of this reaction's own at only 8 of 24 random bonds. M and X stay bonded at 2 of them.", "r²SCAN+rVV10": 2.14, "r²SCAN": 2.5, "rev-vdW-DF2": 2.17, "PBE0-D3(BJ)": 1.72}, {"member": "amorphous Si₄O₅N₂", "note": "It's over 3 bonds. The potential found a path of this reaction's own at only 13 of 24 random bonds. M and X stay bonded at 3 of them.", "r²SCAN+rVV10": 0.85, "r²SCAN": 1.18, "rev-vdW-DF2": 0.9, "PBE0-D3(BJ)": 0.83}, {"member": "hydrogenated amorphous silicon carbonitride (SiCN:H) with 21% H", "note": "It's over 3 bonds. The potential found a path of this reaction's own at only 4 of 24 random bonds. M and X stay bonded at 3 of them.", "r²SCAN+rVV10": 0.87, "r²SCAN": 1.2, "rev-vdW-DF2": 0.85, "PBE0-D3(BJ)": 0.69}, {"member": "hydrogenated amorphous silicon carbonitride (SiCN:H) with 39% H", "note": "It's over 3 bonds. The potential found a path of this reaction's own at only 5 of 24 random bonds.", "r²SCAN+rVV10": -0.59, "r²SCAN": -0.35, "rev-vdW-DF2": -0.46, "PBE0-D3(BJ)": -0.62}, {"member": "silicon-rich hydrogenated amorphous silicon nitride (SiN:H) with 13% H", "note": "It's over 3 bonds. The potential found a path of this reaction's own at only 6 of 24 random bonds. M and X stay bonded at 2 of them.", "r²SCAN+rVV10": 0.66, "r²SCAN": 1.01, "rev-vdW-DF2": 0.67, "PBE0-D3(BJ)": 0.48}], "agreement": {"margin": 0.1, "all methods": {"on_each_member's_sign": {"agree": 8, "disagree": 0}, "on_each_pair's_order": {"agree": 21, "disagree": 0, "too_close_to_tell": 7}}, "r²SCAN against r²SCAN+rVV10": {"on_each_member's_sign": {"agree": 8, "disagree": 0}, "on_each_pair's_order": {"agree": 22, "disagree": 0, "too_close_to_tell": 6}, "mean_difference": 0.334, "mean_absolute_difference_as_percent_of_the_mean_size": 33.5, "mean_absolute_difference_in_changes_between_members_as_percent_of_their_mean_size": 6.2}, "rev-vdW-DF2 against r²SCAN+rVV10": {"on_each_member's_sign": {"agree": 8, "disagree": 0}, "on_each_pair's_order": {"agree": 21, "disagree": 0, "too_close_to_tell": 7}, "mean_difference": 0.0387, "mean_absolute_difference_as_percent_of_the_mean_size": 5.4, "mean_absolute_difference_in_changes_between_members_as_percent_of_their_mean_size": 9.0}, "PBE0-D3(BJ) against r²SCAN+rVV10": {"on_each_member's_sign": {"agree": 8, "disagree": 0}, "on_each_pair's_order": {"agree": 22, "disagree": 0, "too_close_to_tell": 6}, "mean_difference": -0.134, "mean_absolute_difference_as_percent_of_the_mean_size": 13.4, "mean_absolute_difference_in_changes_between_members_as_percent_of_their_mean_size": 18.6}}}]}